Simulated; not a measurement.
{"material": "amorphous SiO₂/largely crystalline HfO₂ with an oxide layer of 75% P and 25% In", "family": "dipole layers between amorphous silica and largely crystalline hafnia", "design": {"dopant": "P", "codopant": "In", "share": 25}, "added_cations_1e14_per_cm2": {"In": 1.81, "P": 5.44}, "method": "Learned potentials made this structure. NEP89 quenched the two films, and PET-MAD relaxed them, and then, with every mass set to 25 u, melted the middle of the stack at 5000 K, held it at 3200 K for 4.5 ps, cooled it to 1400 K in 9 ps and then to 100 K, and relaxed it. r²SCAN at 500 eV (PAW, Γ point, dipole correction) then relaxed it for up to 12 steps, towards 0.12 eV/Å. Atoms tagged 0 stayed where the potentials put them, and those tagged 2 moved as one body. The undoped stacks' and crystalline oxides' values were calculated beforehand in the DFT code, with the same PAW files. A threshold shift is the vacuum step of a blank, which is the same stack with a layer of HfO₂, less this stack's. In trials with P alone, no chain of bonds joined the silica to the hafnia in 3 of 16 cells. The shift of such a cell is that of two separate faces with the oxide between them, and not of a bonded gate stack.", "check_against_measurements": "This method missed its check: for six elements, differences between mean shifts were 0.32 V off, where 0.25 was allowed and predicting no change gives 0.44. That supports a large change's direction, and not its size. The other quantities are unchecked. No measured shift was compared for In. No measured shift was compared for P.", "limits": "There is no silicon channel, gate metal or fixed charge, and the layer was put at the interface by hand. The potentials have no explicit long-range electrostatics. PET-MAD's energies favour large dipoles more than r²SCAN's do, so it probably exaggerates differences between layers. The slab's free faces can set its gap. The melt's height is fixed by an assumed volume for each oxide, which the added thickness mostly repeats.", "note": "This is one small glass. Its step scatters from glass to glass by 0.6 to 1.2 V, depending on the layer, so only the mean of many is a prediction. A state's shares are as the DFT code divides it among the atoms, and another division would give other shares.", "zero_of_the_shifts": "The blank only adds HfO₂ to HfO₂, which should shift nothing, yet its vacuum step lies 0.26 ± 0.05 V from that of the stack with no layer, for an unknown cause. So the zero of these shifts is unsure by about that much, and those from the blank were mostly more negative than the measured ones.", "threshold_shift_of_all_cells_V": {"mean": -0.354, "standard_error": 0.098, "cells": 124, "mean_from_the_stack_with_no_layer": -0.081}, "r2SCAN": {"vacuum_step_hafnia_less_silica_eV": -0.253, "slab_gap_eV": 3.95, "highest_filled_state_shares": {"O": 0.96, "Si": 0.0, "Hf": 0.04, "In": 0.0, "P": 0.0}, "lowest_empty_state_shares": {"O": 0.55, "Si": 0.02, "Hf": 0.14, "In": 0.25, "P": 0.04}, "threshold_shift_V": -1.365, "largest_force_left_eV_per_angstrom": 0.077, "dopants": {"In": {"effective_coordination_number": 4.47, "oxygen_bond_angstrom": 2.081, "share_of_its_oxygens_on_Si": 0.11, "share_of_its_oxygens_on_Hf": 0.44}, "P": {"effective_coordination_number": 3.93, "oxygen_bond_angstrom": 1.531, "share_of_its_oxygens_on_Si": 0.22, "share_of_its_oxygens_on_Hf": 0.57}}, "Si_O_Si_bridges": 44, "oxygens_on_one_Si": 8, "O_O_bonds": 0}, "structure_from_the_learned_potentials": {"cell_angstrom": [10.5, 10.5, 30.0], "elements": "O O O O Si O Si O O O O O Si O O Si Si Si O Si Si O O O Si O Si O O Si O O O Si O O O O O Si Si O O Si O O O O O Si Si O O O O O O Si Si O Si O O O Si Si O O Si O O Si O O Hf Hf O O O O O O O O O Hf Hf O Hf O Hf Hf Hf Hf O O Hf O Hf O O O O O O O O Hf Hf O Hf Hf Hf O O O Hf O O O O O O Hf O Hf O O O O O O Hf Hf O O O Hf O O O O Hf Hf O O O In O P O O O O P P O O In O O P O O O P P O O O", "tags": "10110000110111101011100100001110110111110001000101110100000011100101001011211212112221121211122221221211121222221122222121121111121221211112221211111111111111111111111111", "positions_angstrom": [[3.428, 5.689, 10.76], [8.443, 6.073, 7.777], [9.856, 5.309, 12.23], [3.36, 8.158, 10.136], [9.724, 2.888, 8.259], [2.887, 0.908, 7.963], [4.263, 3.494, 6.931], [10.034, 6.24, 5.767], [0.851, 9.006, 10.079], [9.07, 2.819, 12.17], [4.219, 4.968, 6.264], [9.602, 6.627, 10.104], [3.614, 1.79, 9.14], [5.638, 6.705, 9.894], [1.814, 7.878, 12.401], [7.697, 0.242, 5.788], [2.624, 2.719, 11.989], [8.454, 5.959, 6.144], [3.647, 9.643, 13.671], [4.197, 5.272, 12.16], [6.6, 5.751, 10.803], [3.634, 6.554, 8.126], [2.22, 6.694, 5.962], [7.114, 1.545, 11.033], [1.938, 1.7, 6.877], [7.77, 4.581, 5.554], [6.352, 8.117, 6.048], [4.83, 7.526, 5.904], [7.62, 4.877, 9.89], [6.002, 0.493, 10.548], [7.558, 6.655, 11.759], [3.028, 2.708, 6.175], [8.92, 8.881, 8.96], [8.939, 5.501, 9.162], [8.655, 2.882, 7.071], [9.283, 1.966, 9.566], [5.085, 0.144, 11.888], [4.342, 6.376, 13.287], [2.858, 2.167, 10.502], [8.734, 1.659, 11.07], [7.491, 9.409, 8.431], [9.236, 10.458, 5.345], [0.541, 7.594, 7.862], [9.446, 9.625, 12.806], [6.641, 9.567, 5.316], [3.904, 3.24, 8.523], [10.012, 4.357, 8.893], [6.708, 9.744, 9.825], [6.643, 8.289, 7.631], [4.019, 6.755, 9.68], [10.275, 3.802, 12.614], [0.184, 9.84, 13.787], [7.672, 0.173, 7.422], [9.648, 8.07, 12.309], [0.144, 10.117, 7.63], [0.609, 8.67, 5.461], [5.844, 3.1, 6.76], [0.024, 8.908, 8.71], [0.727, 7.261, 6.262], [7.322, 1.73, 5.236], [9.176, 6.675, 11.669], [3.431, 3.937, 12.632], [5.69, 4.778, 11.694], [1.306, 0.767, 5.705], [0.179, 10.134, 5.999], [2.115, 8.661, 11.038], [0.671, 2.4, 7.678], [6.26, 0.468, 17.123], [3.73, 6.478, 6.528], [7.495, 7.1, 5.502], [5.002, 1.071, 9.454], [7.357, 3.101, 6.143], [10.386, 7.032, 19.05], [2.097, 1.719, 20.474], [7.376, 7.165, 24.336], [0.961, 3.519, 20.648], [10.494, 6.397, 14.517], [8.524, 1.915, 24.764], [8.046, 9.553, 13.659], [8.85, 3.666, 22.951], [0.173, 4.206, 18.899], [0.332, 8.486, 16.419], [3.274, 5.411, 24.761], [0.876, 3.662, 22.758], [0.837, 8.914, 24.716], [0.661, 0.22, 20.561], [9.453, 8.563, 17.826], [8.526, 8.913, 24.764], [5.835, 3.616, 20.565], [6.125, 3.667, 22.751], [2.069, 9.209, 17.355], [3.959, 0.203, 20.455], [1.238, 7.588, 20.588], [7.377, 3.665, 24.337], [3.28, 8.918, 24.76], [6.084, 8.916, 24.705], [4.716, 8.917, 23.23], [4.94, 6.868, 18.827], [9.968, 8.915, 23.242], [3.279, 1.915, 24.76], [0.807, 5.026, 16.412], [3.596, 3.665, 22.943], [7.736, 6.941, 20.241], [5.975, 4.533, 16.821], [2.053, 5.334, 20.236], [3.6, 7.166, 22.951], [0.458, 9.819, 18.646], [4.716, 1.917, 23.23], [7.379, 0.164, 24.337], [0.835, 1.916, 24.718], [9.967, 1.916, 23.243], [2.129, 3.664, 24.341], [7.36, 5.851, 16.187], [2.495, 0.111, 16.081], [8.849, 7.168, 22.945], [6.079, 5.416, 24.708], [2.129, 7.165, 24.341], [6.126, 7.164, 22.749], [0.878, 7.168, 22.757], [5.082, 5.399, 21.084], [3.599, 0.168, 22.944], [3.329, 0.125, 18.625], [2.244, 7.482, 18.657], [2.134, 0.165, 24.342], [2.263, 9.366, 20.758], [5.892, 7.21, 20.659], [7.567, 4.053, 19.81], [10.13, 1.942, 21.073], [4.786, 1.965, 21.143], [0.832, 5.419, 24.709], [4.261, 2.813, 16.394], [8.522, 5.418, 24.76], [4.713, 5.415, 23.232], [1.714, 5.583, 18.265], [6.083, 1.918, 24.704], [4.862, 8.901, 21.083], [10.069, 5.26, 21.176], [1.043, 8.098, 14.303], [10.259, 8.888, 21.118], [8.852, 0.165, 22.951], [0.878, 0.164, 22.761], [6.127, 0.164, 22.751], [8.95, 5.49, 19.563], [9.963, 5.418, 23.236], [8.23, 9.053, 16.142], [9.301, 0.23, 11.638], [5.651, 7.059, 16.44], [4.418, 7.881, 14.629], [1.07, 3.106, 11.972], [4.646, 3.93, 17.353], [8.247, 10.173, 18.571], [8.381, 6.588, 17.625], [8.911, 4.749, 15.558], [6.01, 9.169, 14.869], [7.467, 8.742, 14.869], [5.212, 7.823, 17.696], [2.564, 7.801, 15.485], [3.482, 4.933, 17.443], [4.203, 0.831, 16.839], [4.186, 8.782, 17.187], [4.9, 3.384, 18.766], [6.742, 10.299, 18.404], [7.568, 7.205, 14.638], [0.22, 3.907, 14.204], [2.647, 10.179, 11.43], [3.658, 0.078, 12.526], [10.385, 5.045, 15.229], [3.175, 1.484, 12.961], [6.4, 8.682, 18.306], [5.994, 0.311, 19.598]]}, "structure_after_r2SCAN": {"cell_angstrom": [10.5, 10.5, 30.0], "elements": "O O O O Si O Si O O O O O Si O O Si Si Si O Si Si O O O Si O Si O O Si O O O Si O O O O O Si Si O O Si O O O O O Si Si O O O O O O Si Si O Si O O O Si Si O O Si O O Si O O Hf Hf O O O O O O O O O Hf Hf O Hf O Hf Hf Hf Hf O O Hf O Hf O O O O O O O O Hf Hf O Hf Hf Hf O O O Hf O O O O O O Hf O Hf O O O O O O Hf Hf O O O Hf O O O O Hf Hf O O O In O P O O O O P P O O In O O P O O O P P O O O", "tags": "10110000110111101011100100001110110111110001000101110100000011100101001011211212112221121211122221221211121222221122222121121111121221211112221211111111111111111111111111", "positions_angstrom": [[3.383, 5.651, 10.721], [8.443, 6.073, 7.777], [9.876, 5.25, 12.133], [3.346, 8.138, 10.155], [9.724, 2.888, 8.259], [2.887, 0.908, 7.963], [4.263, 3.494, 6.931], [10.034, 6.24, 5.767], [0.838, 9.003, 10.076], [9.006, 2.785, 12.145], [4.219, 4.968, 6.264], [9.522, 6.63, 10.092], [3.602, 1.795, 9.142], [5.617, 6.666, 9.916], [1.756, 7.893, 12.399], [7.697, 0.242, 5.788], [2.583, 2.711, 11.989], [8.454, 5.959, 6.144], [3.572, 9.643, 13.631], [4.145, 5.247, 12.129], [6.558, 5.665, 10.802], [3.634, 6.554, 8.126], [2.22, 6.694, 5.962], [7.071, 1.549, 10.989], [1.938, 1.7, 6.877], [7.77, 4.581, 5.554], [6.352, 8.117, 6.048], [4.83, 7.526, 5.904], [7.58, 4.824, 9.853], [5.975, 0.473, 10.535], [7.524, 6.516, 11.793], [3.028, 2.708, 6.175], [8.92, 8.882, 8.947], [8.906, 5.476, 9.161], [8.655, 2.882, 7.071], [9.266, 1.961, 9.544], [5.065, 0.111, 11.868], [4.369, 6.379, 13.209], [2.844, 2.192, 10.494], [8.69, 1.639, 11.034], [7.491, 9.409, 8.431], [9.236, 10.458, 5.345], [0.541, 7.594, 7.862], [9.347, 9.606, 12.744], [6.641, 9.567, 5.316], [3.904, 3.24, 8.523], [10.012, 4.357, 8.893], [6.697, 9.731, 9.819], [6.643, 8.289, 7.631], [4.0, 6.737, 9.686], [10.223, 3.747, 12.594], [0.059, 9.853, 13.743], [7.672, 0.173, 7.422], [9.574, 8.036, 12.291], [0.144, 10.117, 7.63], [0.609, 8.67, 5.461], [5.844, 3.1, 6.76], [0.024, 8.908, 8.71], [0.727, 7.261, 6.262], [7.322, 1.73, 5.236], [9.136, 6.622, 11.666], [3.316, 3.966, 12.643], [5.613, 4.68, 11.646], [1.306, 0.767, 5.705], [0.179, 10.134, 5.999], [2.095, 8.658, 11.044], [0.671, 2.4, 7.678], [6.054, 0.56, 16.993], [3.73, 6.478, 6.528], [7.495, 7.1, 5.502], [4.974, 1.049, 9.441], [7.357, 3.101, 6.143], [10.164, 7.1, 18.95], [1.838, 1.813, 20.356], [7.126, 7.24, 24.232], [0.7, 3.593, 20.552], [10.327, 6.386, 14.421], [8.274, 1.991, 24.66], [7.911, 9.546, 13.528], [8.6, 3.742, 22.847], [-0.069, 4.291, 18.802], [0.167, 8.489, 16.35], [3.024, 5.487, 24.658], [0.626, 3.738, 22.654], [0.587, 8.99, 24.613], [0.422, 0.313, 20.467], [9.257, 8.631, 17.736], [8.275, 8.989, 24.66], [5.596, 3.688, 20.477], [5.874, 3.743, 22.647], [1.88, 9.276, 17.309], [3.748, 0.262, 20.35], [1.003, 7.679, 20.505], [7.126, 3.741, 24.234], [3.03, 8.994, 24.656], [5.833, 8.992, 24.601], [4.466, 8.993, 23.127], [4.768, 6.948, 18.72], [9.717, 8.991, 23.138], [3.029, 1.991, 24.656], [0.575, 5.064, 16.363], [3.345, 3.741, 22.839], [7.513, 7.033, 20.121], [5.72, 4.581, 16.702], [1.786, 5.441, 20.16], [3.35, 7.241, 22.847], [0.238, 9.885, 18.534], [4.465, 1.993, 23.126], [7.129, 0.239, 24.233], [0.585, 1.992, 24.615], [9.717, 1.992, 23.139], [1.879, 3.739, 24.237], [7.151, 5.856, 16.069], [2.305, 0.092, 15.941], [8.598, 7.244, 22.842], [5.829, 5.492, 24.604], [1.879, 7.241, 24.238], [5.876, 7.239, 22.645], [0.628, 7.244, 22.653], [4.844, 5.47, 20.977], [3.349, 0.243, 22.84], [3.086, 0.219, 18.517], [2.035, 7.566, 18.579], [1.884, 0.24, 24.238], [2.031, 9.455, 20.658], [5.674, 7.272, 20.574], [7.319, 4.125, 19.703], [9.873, 2.023, 20.964], [4.549, 2.032, 21.031], [0.581, 5.495, 24.605], [3.979, 2.875, 16.314], [8.271, 5.493, 24.656], [4.463, 5.49, 23.129], [1.473, 5.675, 18.196], [5.833, 1.994, 24.6], [4.629, 8.957, 20.967], [9.786, 5.316, 21.074], [0.884, 8.098, 14.297], [10.021, 8.971, 21.004], [8.602, 0.241, 22.847], [0.628, 0.24, 22.658], [5.877, 0.24, 22.647], [8.699, 5.551, 19.452], [9.713, 5.494, 23.132], [8.098, 9.133, 16.018], [9.238, 0.19, 11.55], [5.47, 7.116, 16.331], [4.274, 7.879, 14.573], [1.009, 2.994, 11.996], [4.395, 3.994, 17.262], [8.048, 10.286, 18.449], [8.156, 6.603, 17.494], [8.706, 4.753, 15.427], [5.873, 9.204, 14.759], [7.324, 8.778, 14.768], [5.047, 7.894, 17.589], [2.422, 7.742, 15.41], [3.244, 5.009, 17.367], [3.989, 0.881, 16.72], [4.006, 8.851, 17.106], [4.673, 3.455, 18.671], [6.544, 10.381, 18.265], [7.433, 7.238, 14.569], [0.092, 3.884, 14.189], [2.629, 10.193, 11.383], [3.632, 0.072, 12.492], [10.189, 5.05, 15.162], [3.195, 1.489, 12.929], [6.257, 8.753, 18.133], [5.758, 0.347, 19.457]]}, "run_times": ["melt and quench of 2 cells with the learned potential PET-MAD, 64 runs (170 atoms): 2,141 to 4,055 s each on 4 vCPUs (AMD EPYC, Intel Xeon).", "r²SCAN relaxation, 128 runs (170 atoms): 120 to 1,456 s each on 16 vCPUs (AMD EPYC, Intel Xeon).", "HSE06 single point, 4 runs (170 atoms): 403 to 1,291 s each on 16 vCPUs (AMD EPYC, Intel Xeon)."]}